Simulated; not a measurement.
{"formula": "Sr2YGaTe5", "space_group": "Cmc2_1", "property": "surface energy and band edges", "of": {"face": "(0 0 1)", "terminations": ["SrTe, with Te at 1.88 Å beneath it as cut", "Te, with Sr at 0.80 Å beneath it as cut"]}, "method": {"name": "r²SCAN+rVV10 on a slab", "program": "dft"}, "notes": ["The slab's two sides differ, so its energy and stress are their means, and any pair of numbers is in the order of the terminations.", "The slab is bare and stoichiometric. A learned potential (PET-OMat) chose its cut.", "The values leave out spin–orbit coupling.", "The remaining notes are on the crystal's structure and ground state.", "Without spin–orbit coupling, a narrow gap in r²SCAN+rVV10 of a compound of Sb, Te, Hg or Tl can be too wide as well as too narrow.", "With spin–orbit coupling a gap in r²SCAN+rVV10 is usually too narrow, so it needn't be nearer the real one than the gap without."], "caution": "Some of these results are doubtful; see the notes after them.", "structure": {"cell": {"a": 4.355, "b": 19.865, "c": 13.715}, "sites": [["Sr", "4a", 0, 0.1194, 0], ["Sr", "4a", 0, 0.1249, 0.3582], ["Y", "4a", 0, 0.2048, 0.6582], ["Ga", "4a", 0, 0.4404, 0.2521], ["Te", "4a", 0, 0.0438, 0.6399], ["Te", "4a", 0, 0.2937, 0.0055], ["Te", "4a", 0, 0.3134, 0.319], ["Te", "4a", 0, 0.3555, 0.6774], ["Te", "4a", 0, 0.4981, 0.9167]], "relaxed_in": "r²SCAN+rVV10", "starting_structure": "a calculated one from the Alexandria database", "slab": {"atoms": 36, "thickness_A": 27.4, "surface_cell": {"a": 4.35, "b": 10.17, "gamma": 77.6}}}, "values": {"mean_surface_energy_J_per_m2": null, "ionisation_energy_eV": null, "electron_affinity_eV": null}, "ground_state": {"method": "r²SCAN+rVV10", "program": "dft", "energy_above_hull_meV_per_atom": 9, "magnetic_order": "none"}, "notes_on_the_results": {"notes": ["As cut, the slab has an electric field inside, from a polar cut or from charge that passes between its sides, and it wasn't relaxed. Another termination of this face needn't have one. Such a field tilts a slab's levels, and makes its energy depend on its thickness. So its figures are unreliable, and none is given as a value.", "The cut breaks 13.9 Sr–Te (3.38 to 3.56 Å) bonds per nm², besides 2.3 Sr–Te (4.18 Å) contacts, for the two new faces together."], "on_the_method": {"known_error": "None applies, since it gives no value."}}, "run_times": {"this_property": ["The learned potential PET-OMat, first guess at the structure, which DFT may not use (18 atoms): 12 s on 4 vCPUs (AMD EPYC).", "The learned potential PET-OMat, screening and relaxations of candidate slabs, 4 runs (at most 128 atoms): from 56 s (1 face) to 8.2 min (15 faces) on 16 vCPUs (AMD EPYC), summing to 14 min.", "r²SCAN+rVV10 relaxation in a fixed cell, 8 runs (cell with vacuum): from 42 s (36 atoms, 12 k-points, 4 steps) to 17 min (144 atoms, 4 k-points, 8 steps) on 16 vCPUs, summing to 49 min.", "r²SCAN+rVV10 single point, 25 runs: from 16 s (36 atoms, 8 k-points, cell with vacuum) to 8.5 min (144 atoms, 6 k-points, cell with vacuum) on 16 vCPUs, summing to 57 min.", "r²SCAN+rVV10 single point (108 atoms, 28 k-points, cell with vacuum): 22 min on 32 vCPUs (Intel Xeon).", "r²SCAN+rVV10 single point with band energies, 5 runs: from 14 s (18 atoms, 60 k-points, bands at 1 k-point) to 18 min (144 atoms, 6 k-points, bands at 9 k-points, cell with vacuum) on 16 vCPUs, summing to 40 min.", "r²SCAN+rVV10 single point with band energies (18 atoms, 24 k-points, bands at 1 k-point): 29 s on 4 vCPUs (Intel Xeon).", "HSE06 single point with band energies (18 atoms, 24 k-points, bands at 2 k-points): 77 s on 32 vCPUs (Intel Xeon).", "HSE06 single point, 2 runs (36 atoms, 8 k-points, cell with vacuum): 2.6 to 3.1 min each on 16 vCPUs (AMD EPYC).", "Together these used 57 vCPU-hours.", "These runs were for 8 cuts of its faces together."]}}